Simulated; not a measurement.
{"formula": "Ge", "crystal": "Ge", "space_group": "Fd-3m", "property": "how much a point defect lowers the lattice thermal conductivity", "of": {"defect": "S on Ge's site", "site": "8a (0.125, 0.125, 0.125)", "charge": 0, "unpaired_electrons": 0, "guest's_distance_from_that_site_in_r²SCAN_Å": 0.0, "masses_amu": {"S": 32.1, "Ge": 72.6}, "1e20_per_cm3_as_percent_of_the_atoms": 0.23}, "series": ["Defects on Ge's site in Ge, at a charge of 0, as scatterers of heat", "S on Ge's site in Ge, at each charge, as a scatterer of heat", "S on Ge's site in different crystals, at a charge of 0, as a scatterer of heat"], "method": {"programs": "VASP 6.6.1 for the forces, phono3py 4.13 for three-phonon scattering and the Boltzmann equation, FourPhonon 1.3 for four-phonon scattering, and our own scripts for the sum over the three lowest branches, isotope scattering (by Tamura's formula), relaxations, force constants and T-matrix", "steps": ["The defect's spin and starting structure were taken from a separate search of ours in VASP, among several structures.", "It was relaxed in r²SCAN in supercells of 64 and 216 sites, and from r²SCAN's structure in HSE06 and in PBEsol in 64, each at that method's own lattice constants. Since one k-point can distort a defect in the small supercell, r²SCAN relaxed it there with 4 symmetric ones, and the force that one alone then leaves was taken out of the other two methods' relaxations. Its distances and stretching constants are given for the large supercell in r²SCAN, and for the small one in the other two.", "In each of those, force constants were calculated for the guest and its first neighbours, and for any far-moved or spin-bearing atoms and their neighbours, by moves of ±0.02 Å, with symmetry used for equivalent atoms. In r²SCAN's small supercell that was done for the nearest 17 atoms, out to about the second neighbours, and every method takes the outer ones' part from there. HSE06 and PBEsol take the change from the small supercell to the large one from r²SCAN. Further out, to about 11 Å, the change in the force constants comes from the defect's strain and the pure crystal's third-order constants.", "Each phonon's rate of scattering is the T-matrix's, which holds to all orders for one defect in an endless crystal (after Mingo and others, 2010). It's averaged over the defect's orientations, multiplied by the concentration, and added to the phonon's other rates. A rate that is given for a frequency is a weighted mean over the phonons within about 12% of it, each scaled to it as the fourth power (or within about 20% and as the square, for the pure crystal's). So near a sharp resonance it can be far from the rate at that very frequency. Mass and bonds interfere, so their separate parts don't add up to the whole. A resonance here is a frequency at which one scattering channel's phase shift rises through an odd multiple of π/2, where that channel scatters as strongly as it can. It may be sharp or very broad, and is counted only if the shift goes on by at least 0.1π before it falls back. The shifts are found with the crystal's spectrum smoothed over about 0.2% of its highest frequency, so a resonance that needs a sharper feature of that spectrum, such as a flat band's edge, isn't counted. In 200 tests on coarser grids of frequencies and wavevectors, 96% gave the same result within 3%. In the others the lowest resonance moved by up to 60%, or was found on only one grid.", "The pure crystal was relaxed in each method, at 0 K and with no thermal expansion. HSE06's was relaxed in r²SCAN with the hybrid's change in the forces and stress added, as found in a supercell of 64 atoms.", "Its harmonic force constants come from moving each atom by ±0.02 Å, in r²SCAN in a supercell of 216 atoms. HSE06's and PBEsol's are those, plus the method's own difference from r²SCAN in 64 atoms. Each supercell has one k-point, away from Γ, and a cutoff of 420 eV. The host's Ge has its d shell in the PAW core.", "Its third- and fourth-order constants were fitted to the forces in small, randomly shaken supercells, in r²SCAN and in PBEsol. HSE06 has no fit of its own. It takes r²SCAN's, with the third order multiplied by 1.01, the ratio of the two methods' cubic forces in one shaken supercell.", "The conductivity is the lattice's alone, with three-phonon, four-phonon and natural isotope scattering, and is a mean over directions unless one is named. Relaxation times were summed over a mesh of 29,791 wavevectors, except in the three lowest branches, which our own script summed over 6,000 distinct ones that crowd towards Γ. There the three- and four-phonon rates are interpolated, with the three-phonon ones near Γ calculated on meshes two and four times as fine. For longer waves than were calculated, both are taken to fall as the square of the frequency. What the full solution of the Boltzmann equation adds to the relaxation times' result was taken from a mesh of 9,261 wavevectors, and the tunnelling between branches was added."], "known_error": "This method missed our pass mark against measurements at 300 K. For 11 impurities that give few free carriers, r²SCAN's added thermal resistivity is typically off by a factor of 1.6, either way, where the mark was 1.5. The worst three are off by 2.5 to 3, and the conductivity itself typically by 22%. Of 21 pairs of their samples that differ clearly, 15 are in the right order. A twelfth impurity gave no result. The change in the force constants is cut off beyond the nearest atoms, in every method alike. Against r²SCAN's own forces for a frozen sound wave, on ten dopants, that put the bonds' part of the scattering off by about 10% in the middle of the acoustic band, and by a typical factor of 1.5 (2.7 at worst) at the lowest frequencies tested, either way. Against published calculations of 12 defects, r²SCAN's added resistivity is within 40% for nine. For three shallow dopants it's about two to four times smaller than theirs, which we haven't explained."}, "results": {"r²SCAN": {"mean_conductivity_at_300_K_W_per_m_K": {"pure": 57.9, "1e17 per cm³": 57.8, "1e18 per cm³": 57.1, "1e19 per cm³": 51.5, "1e20 per cm³": 32.1, "1e21 per cm³": 10.6}, "defects_per_cm3_that_lower_it_by": {"a tenth": 8.9e+18, "half": 1.3e+20}, "with_1e20_defects_per_cm3": {"fall_at_300_K_percent": 45, "added_thermal_resistivity_at_300_K_m_K_per_kW": 14, "conductivity_at_300_K_with_part_of_the_scattering_W_per_m_K": {"the change of mass alone": 52.9, "the change of the bonds alone": 30.7}, "other_conductivities_W_per_m_K": {"at 200 K": {"pure": 90.7, "with_defects": 42.5}, "at 400 K": {"pure": 42.4, "with_defects": 25.9}, "at 600 K": {"pure": 27.0, "with_defects": 18.7}, "with boundaries that limit free paths to 20 nm, at 300 K": {"pure": 8.64, "with_defects": 6.98}, "with boundaries that limit free paths to 100 nm, at 300 K": {"pure": 19.9, "with_defects": 13.0}, "with boundaries that limit free paths to 1000 nm, at 300 K": {"pure": 37.5, "with_defects": 20.3}}, "below_which_half_of_the_heat_is_carried_by_relaxation_times_at_300_K": {"frequency_THz": {"pure": 1.7}, "free_path_nm": {"pure": 270}}, "mean_scattering_rates_of_phonons_at_300_K_per_ns": {"0.5 THz": {"by_their_mass_alone": 0.0033, "in_the_pure_crystal": 0.72}, "1 THz": {"by_their_mass_alone": 0.056}, "1.5 THz": {"by_their_mass_alone": 0.34, "in_the_pure_crystal": 8.7}, "2 THz": {"by_their_mass_alone": 2.2, "in_the_pure_crystal": 21}, "3 THz": {"by_their_mass_alone": 13, "in_the_pure_crystal": 58}, "4 THz": {"by_their_mass_alone": 12, "in_the_pure_crystal": 55}}}, "lowest_resonance": "none up to 5 THz, below which over 90% of the pure crystal's heat is carried", "the_guest's_neighbours": [{"to": "4 Ge", "distance_Å": 2.54, "stretching_constant_eV_per_Å2": 1.1}], "Ge's_neighbours_in_the_pure_crystal": [{"to": "4 Ge", "distance_Å": 2.46, "stretching_constant_eV_per_Å2": 6.8}], "principal_stiffnesses_against_moving_that_atom_alone_eV_per_Å2": {"S": [3.9, 3.9, 3.9], "Ge in the pure crystal": [11.7, 11.7, 11.7]}}, "PBEsol": {"mean_conductivity_at_300_K_W_per_m_K": {"pure": 48.4, "1e17 per cm³": 48.4, "1e18 per cm³": 48.0, "1e19 per cm³": 44.6, "1e20 per cm³": 30.4, "1e21 per cm³": 11.5}, "defects_per_cm3_that_lower_it_by": {"a tenth": 1.3e+19, "half": 2e+20}, "with_1e20_defects_per_cm3": {"fall_at_300_K_percent": 37, "added_thermal_resistivity_at_300_K_m_K_per_kW": 12, "conductivity_at_300_K_with_part_of_the_scattering_W_per_m_K": {"the change of mass alone": 45.0, "the change of the bonds alone": 30.2}, "other_conductivities_W_per_m_K": {"at 200 K": {"pure": 77.1, "with_defects": 41.8}, "at 400 K": {"pure": 35.0, "with_defects": 23.9}, "at 600 K": {"pure": 21.8, "with_defects": 16.5}, "with boundaries that limit free paths to 20 nm, at 300 K": {"pure": 7.3, "with_defects": 6.14}, "with boundaries that limit free paths to 100 nm, at 300 K": {"pure": 16.0, "with_defects": 11.4}, "with boundaries that limit free paths to 1000 nm, at 300 K": {"pure": 30.3, "with_defects": 18.5}}, "below_which_half_of_the_heat_is_carried_by_relaxation_times_at_300_K": {"frequency_THz": {"pure": 1.4}, "free_path_nm": {"pure": 370}}, "mean_scattering_rates_of_phonons_at_300_K_per_ns": {"0.5 THz": {"by_their_mass_alone": 0.0043, "in_the_pure_crystal": 0.77}, "1 THz": {"by_their_mass_alone": 0.074, "in_the_pure_crystal": 3.5}, "1.5 THz": {"by_their_mass_alone": 0.54, "in_the_pure_crystal": 12}, "2 THz": {"by_their_mass_alone": 3.6, "in_the_pure_crystal": 34}, "3 THz": {"by_their_mass_alone": 15, "in_the_pure_crystal": 80}, "4 THz": {"in_the_pure_crystal": 99}}}, "lowest_resonance": "none up to 4.3 THz, below which over 90% of the pure crystal's heat is carried", "the_guest's_neighbours": [{"to": "4 Ge", "distance_Å": 2.52, "stretching_constant_eV_per_Å2": 1.8}], "Ge's_neighbours_in_the_pure_crystal": [{"to": "4 Ge", "distance_Å": 2.47, "stretching_constant_eV_per_Å2": 6.6}], "principal_stiffnesses_against_moving_that_atom_alone_eV_per_Å2": {"S": [4.4, 4.4, 4.4], "Ge in the pure crystal": [10.9, 10.9, 10.9]}}}, "structure": {"host": {"cell_in_Å": {"r²SCAN": {"a": 5.68}, "HSE06": {"a": 5.675}, "PBEsol": {"a": 5.701}}, "sites_in_r²SCAN": [["Ge", "8a", 0.125, 0.125, 0.125]], "origin_choice": 2, "starting_structure": "a measured one from the Crystallography Open Database"}, "the_guest's_place_in_r²SCAN_as_fractions_of_the_cell": [0.125, 0.125, 0.125], "nearby_atoms_in_r²SCAN_in_Å_from_the_guest_with_x_along_a_and_y_in_the_plane_of_a_and_b": [["S", 0.0, 0.0, 0.0], ["Ge", 1.47, -1.47, 1.47], ["Ge", 1.47, 1.47, -1.47], ["Ge", -1.47, 1.47, 1.47], ["Ge", -1.47, -1.47, -1.47], ["Ge", 0.02, 2.85, 2.85], ["Ge", 0.02, -2.85, -2.85], ["Ge", -2.85, -2.85, 0.02], ["Ge", -2.85, -0.02, 2.85], ["Ge", 2.85, 2.85, 0.02], ["Ge", 2.85, -0.02, -2.85], ["Ge", -0.02, 2.85, -2.85], ["Ge", -2.85, 0.02, -2.85], ["Ge", -2.85, 2.85, -0.02], ["Ge", -0.02, -2.85, 2.85], ["Ge", 2.85, -2.85, -0.02], ["Ge", 2.85, 0.02, 2.85]]}, "notes": {"on all the methods": ["These values are for this defect alone, spread at random, with no clusters or precipitates. The higher concentrations may be far more than the crystal can dissolve.", "Spin–orbit coupling is left out.", "In r²SCAN, the added resistivity at 1e20 per cm³ changes by 2% without the finest mesh of wavevectors, by relaxation times, and by 1.2% if the second neighbours' own force constants come from the strain alone.", "The pure crystal's band gap closes, or nearly so, at Γ in PBEsol. The supercells' k-points avoid Γ, and have a gap.", "The pure crystal's own force constants and scattering rates were calculated once beforehand, in 178 core-hours, which the runs below leave out."], "on r²SCAN": ["Its highest filled level lies only 0.29 eV below the lowest empty one of that spin. The force constants are sensitive to that gap, and phonons may also scatter by exciting the electrons, which is left out.", "Left free, it lost some of the symmetry of r²SCAN's structure in the small supercell, but gained only 22 meV by that. The single k-point lacks that symmetry too and is the likely cause, so it was relaxed again with the symmetry held, and that is the structure used."], "on HSE06": ["Force constants that should be equal differ from their mean by up to 0.62 eV/Å², or 5.1% of a host atom's stiffness, so they are rough.", "Left free, it lost some of the symmetry of r²SCAN's structure in the small supercell, but gained under 1 meV by that. The single k-point lacks that symmetry too and is the likely cause, so it was relaxed again with the symmetry held, and that is the structure used."], "on PBEsol": ["Force constants that should be equal differ from their mean by up to 0.53 eV/Å², or 4.8% of a host atom's stiffness, so they are rough.", "Left free, it lost some of the symmetry of r²SCAN's structure in the small supercell, but gained only 5 meV by that. The single k-point lacks that symmetry too and is the likely cause, so it was relaxed again with the symmetry held, and that is the structure used."]}, "run_times": ["r²SCAN relaxation in VASP, 3 runs (64 to 216 atoms): 518 to 1,268 s each on 32 vCPUs (AMD EPYC).", "r²SCAN relaxation in VASP (64 atoms): 72 s on 16 vCPUs (AMD EPYC).", "r²SCAN force constants in VASP, 3 runs (64 atoms): 522 to 1,901 s each on 16 vCPUs (AMD EPYC).", "the change in the force constants, and the supercell's stability, 7 runs: 1 to 2 s each on 4 vCPUs (AMD EPYC, Intel Xeon).", "r²SCAN force constants in VASP, 2 runs (216 atoms): 1,043 to 1,579 s each on 32 vCPUs (AMD EPYC, Intel Xeon).", "the T-matrix, and the Boltzmann equation in phono3py, 3 runs: 371 to 393 s each on 16 vCPUs (AMD EPYC, Intel Xeon).", "the scattering's phase shifts, for any resonances, 3 runs: 76 to 87 s each on 16 vCPUs (Intel Xeon).", "HSE06 relaxation in VASP, 2 runs (64 atoms): 294 to 336 s each on 16 vCPUs (AMD EPYC).", "HSE06 force constants in VASP, 2 runs (64 atoms): 1,040 to 2,219 s each on 16 vCPUs (Intel Xeon).", "PBEsol relaxation in VASP, 2 runs (64 atoms): 56 to 93 s each on 16 vCPUs (AMD EPYC).", "PBEsol force constants in VASP, 2 runs (64 atoms): 156 to 304 s each on 16 vCPUs (AMD EPYC)."]}